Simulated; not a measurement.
{"formula": "Nb4SbS8", "space_group": "P6_3/mmc", "property": "band gap", "method": {"name": "HSE06, without phonons or spin–orbit coupling, but for the values that name the coupling", "program": "dft", "known_error": "In our tests HSE06 closed several narrow gaps, of up to 0.3 eV, and an optical one of 0.75 eV. A zero can also be false where the real crystal has a lower symmetry."}, "notes": ["The calculation keeps the crystal's symmetry, so it could miss a gap that needs orbitals or charges to order, or atoms to pair."], "structure": {"cell": {"a": 6.733, "c": 13.753}, "sites": [["Nb", "2b", 0, 0, 0.25], ["Nb", "6h", 0.494, 0.988, 0.25], ["Sb", "2a", 0, 0, 0], ["S", "4f", "1/3", "2/3", 0.1346], ["S", "12k", 0.1685, 0.337, 0.638]], "relaxed_in": "r²SCAN", "starting_structure": "a guess, made by putting other elements into another crystal's structure, and relaxing or resizing it with learned potentials"}, "values": {"band_gap_eV": 0.0, "band_gap_with_spin_orbit_eV": 0.0}, "ground_state": {"method": "r²SCAN", "program": "dft", "energy_above_hull_meV_per_atom": 0, "band_gap_eV": 0.0, "band_gap_with_spin_orbit_eV": 0.0, "magnetic_order": "none"}, "notes_on_the_results": {"notes": ["When HSE06 is made self-consistent with spin–orbit coupling, there is still no gap."]}, "run_times": {"this_property": ["HSE06 single point with band energies (26 atoms, 32 k-points, bands at 2 k-points): 46 s on 16 vCPUs (AMD EPYC).", "HSE06 single point (26 atoms, 32 k-points): 33 s on 16 vCPUs (AMD EPYC).", "r²SCAN+SOC single point with band energies (26 atoms, 75 k-points, with a search for the band edges over many further k-points): 27 s on 16 vCPUs (AMD EPYC).", "HSE06+SOC single point (26 atoms, 32 k-points): 3.0 min on 32 vCPUs (AMD EPYC).", "Together these used 2.1 vCPU-hours."]}}